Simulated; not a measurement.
{"fragment": "NH", "formula": "HN", "covered_by": "N*, 11 in the cell, or 9.9 a nm²", "face": "CoSi₂(111)", "about": "Part of a network of reactions for the thermal atomic layer deposition of CoSi2 on itself. The slab was cut from the crystal at rev-vdW-DF2's lattice (a = 5.349 Å), and is 10.7 Å thick, with its lowest 50% of atoms held and Si outermost. In rev-vdW-DF2 it had the lowest surface energy of 18 endings of 9 low-index faces that aren't polar, each in its smallest cell, at chemical potentials midway between those of the film's equilibria with its two neighbouring solids. In rev-vdW-DF2's tests of this slab with Cl, CO and an adatom, a finer k-mesh than the energies' moved an energy of adsorption by up to 0.02 eV (1.6%), a wider cell (where the site was the same) by 0.01 eV (1.2%), and more held layers by 0.09 eV (7.5%), where the percentages are of those energies' mean size.", "method": "Plane-wave PAW DFT in our DFT code. rev-vdW-DF2 made the structures and vibrations, from starts that learned potentials proposed, and r²SCAN+rVV10, optB88-vdW and RPBE are single points on those structures. optB88-vdW is close kin to rev-vdW-DF2, so their agreement shows little. RPBE has no dispersion, so it binds large fragments too weakly, to the slab and to each other. A star marks what is adsorbed. Energies are electronic, with no zero-point energy unless they say so. PET-MAD ran with D3 dispersion. The slab is Co36Si72, with its lowest 54 atoms held, in a cell of 1.12 nm² by 25 Å, with a dipole correction. Its k-mesh is 2×2 shifted for structures and 3×3 shifted for energies, which are extrapolated from a Gaussian smearing of 0.2 eV. Each energy had a search for lower electronic states. rev-vdW-DF2's also tested for a magnet, and the other methods have spin only where it found one. In a bond or a structure the slab's atoms are marked (s) and the layer's (l), and z is from the slab's highest atom under the layer alone. Atoms count as bonded within 1.22 times the sum of their covalent radii plus 0.1 Å, and hollows of different stacking aren't told apart. Wavenumbers are with the slab held still, so by the reduced mass the stretch of a bond to one of its atoms is too low, by up to about half where that atom is much the lighter. The layer is held still too, so the stretch of a heavy atom's bond to one of its light atoms can be several times too low. The layer's copies are spectators, and whatever the equation names is added to them. Every structure has that same count, which stay whole on the slab but are arranged anew, and its energy is taken against the layer alone, as its own search arranged it, which needn't be the lowest way. What is added can squeeze the spectators into the rest of a small cell, which can cost more than on a wide face at this coverage. Only a metal atom that is added, bare or in a complex, may bond to spectators, and not if one of its ligands is their like. Any other bond to one counts as another species, and so as another step. Whether such a layer would form, or last at a process's temperature, isn't tested here.", "the_layer_alone_in_rev-vdW-DF2": {"copies_by_their_bonds": {"N to 1 Co and 2 Si": 6, "N to 1 Co and 3 Si": 3, "N to 2 Co and 2 Si": 1, "N to 3 Si": 1}, "copies_under_a_slab_atom": 2, "it_rebuilds_the_face": "It moves atoms of the slab by up to about 1.6 Å."}, "known_errors": ["Against 9 binding energies of H, O and small molecules on Ru, Rh and Ir, derived from measurements, the mean absolute error was 0.33 eV (29% of the mean size) in rev-vdW-DF2, 0.49 (43%) in r²SCAN+rVV10, 0.33 (29%) in optB88-vdW and 0.29 (25%) in RPBE. In rev-vdW-DF2, all of them were too strong. RPBE's error is mostly that of NH₃ and two alkanes, which it binds too weakly or not at all. In rev-vdW-DF2, 7 differences between them of over 0.2 eV (0.61 on average) were 25% off, and 100% had the right sign. So rev-vdW-DF2 missed our pass mark (0.2 eV and 25%, with differences under 50% off and 85% right in sign). Trends between faces are barely tested. No measured case had a halogen, a precursor or a large ligand, or was on Mo or a compound.", "That check is of clean faces. Among spectators only two values were checked, water's binding among O on Ru and CO's barrier to burning among O on Rh (with 0.44 of a layer, against the measured 0.5), and the mean absolute error was 0.18 eV (20% of the mean size) in rev-vdW-DF2, 0.33 (37%) in r²SCAN+rVV10, 0.18 (21%) in optB88-vdW and 0.27 (30%) in RPBE. These are too few for a pass.", "A lower arrangement may exist. A fragment that is no step's reactant has seldom had such a start.", "Of 161 random states and tops on covered faces, a search twice as long from another seed found one lower by over 0.1 eV for 29 (18%), by 1.12 eV at most, and only a higher one for 25. It found one for 1 of the 2 that had none.", "In 14 random cases with no spin in the narrower cells, VASP's r²SCAN+rVV10 gave the saddles' heights over their two ends within 0.008 eV of this program's on average (1.0% of their mean size), and 0.04 eV at worst."], "search": "The learned potential PET-MAD relaxed 121 starts, and then 64 changes to the lowest. Some were set aside, as one of the slab's atoms left its site (12 starts); it bonded to a spectator (12 starts); two spectators came within bonding distance (5 starts). Another learned potential relaxed the lowest again. DFT relaxed 3 of the proposed structures.", "reaction": "NH3(g) → NH* + H2(g)", "its_energy_eV": {"covered": {"rev-vdW-DF2": -0.52, "r²SCAN+rVV10": -0.91, "optB88-vdW": -0.53, "RPBE": -0.02, "range": "0.89 eV, 180% of their mean size (0.39 eV without RPBE)", "signs": "too near zero to tell"}, "clean": {"rev-vdW-DF2": 0.29, "r²SCAN+rVV10": 0.42, "optB88-vdW": 0.21, "RPBE": 0.66}}, "rise_from_the_clean_face_eV": {"rev-vdW-DF2": -0.82, "r²SCAN+rVV10": -1.33, "optB88-vdW": -0.74, "RPBE": -0.67, "range": "0.66 eV, 74% of their mean size (0.59 eV without RPBE)", "signs": "agree"}, "in_rev-vdW-DF2": {"bonded": "N to 1 Co and 2 Si", "bonded_on_the_clean_face": "N to 1 Co and 2 Si", "bonds_to_the_slab_Å": {"N1–Si(s)": [1.79, 1.85], "N1–Co(s)": [2.06]}, "own_bonds_Å": {"N1–H2": 1.02}, "bader_charge_e": -1.41, "bader_charges_e": {"N1": -1.8, "H2": 0.4}, "work_function_eV": {"the_layer_alone": 5.03, "with_it": 4.58}, "moment_of_the_cell_μB": {"the_layer_alone": 0.5, "with_it": 0.55}, "wavenumbers_cm-1": "336 519 562 635 1026 3391", "to_the_nearest_spectators_Å": ["N1–N(l) 2.98", "N1–N(l) 3.20", "N1–N(l) 3.20"], "structure_Å": "N1 0.00 0.00 0.15; H2 -0.63 -0.20 0.94; Co(s) -0.73 -0.53 -1.71; Si(s) -0.03 1.62 -0.75; Si(s) 1.33 -1.12 -0.28; N(l) 2.93 -0.49 0.39; N(l) -1.36 2.66 -1.00; N(l) 1.11 -2.99 -0.14"}, "notes_on_the_results": {"doubts": ["NH*, with the layer, moves an atom of the slab by about 1.6 Å, so it doesn't simply lie on the face as that was cut."]}, "run_times": ["a search for a fragment's layers with the learned potential PET-MAD (126 atoms): 3,873 s on 16 vCPUs (AMD EPYC).", "anneals by molecular dynamics, and relaxations with a learned potential, and not DFT (119 atoms): 107 s on one shared H100.", "relaxations with a learned potential, and not DFT, 2 runs (119 to 121 atoms): 2 s each on one shared H100.", "rev-vdW-DF2 relaxation of a slab in our DFT code, 8 runs (119 to 121 atoms): 89 to 323 s each on 16 vCPUs (AMD EPYC, Intel Xeon).", "rev-vdW-DF2 single point on a slab in our DFT code, with a search for lower electronic states, 3 runs (119 to 121 atoms): 58 to 705 s each on 16 vCPUs (AMD EPYC, Intel Xeon).", "a search for a fragment's poses with the learned potential PET-MAD (110 atoms): 254 s on 16 vCPUs (AMD EPYC).", "a search for a fragment's poses among spectators with the learned potential PET-MAD (121 atoms): 1,197 s on 16 vCPUs (Intel Xeon).", "r²SCAN+rVV10 single point on a slab in our DFT code, with a search for lower electronic states, 2 runs (119 to 121 atoms): 627 to 945 s each on 32 vCPUs (AMD EPYC).", "optB88-vdW single point on a slab in our DFT code, with a search for lower electronic states, 2 runs (119 to 121 atoms): 213 to 343 s each on 32 vCPUs (AMD EPYC).", "RPBE single point on a slab in our DFT code, with a search for lower electronic states, 2 runs (119 to 121 atoms): 297 to 523 s each on 32 vCPUs (AMD EPYC, Intel Xeon).", "rev-vdW-DF2 force constants of an adsorbate by finite differences in our DFT code (121 atoms): 179 s on 16 vCPUs (AMD EPYC)."]}